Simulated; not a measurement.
{"formula": "HfRhPdZn", "space_group": "F-43m", "property": "optical response and colour of a metal", "method": {"name": "r²SCAN", "program": "dft", "known_error": "In our tests on 21 metals, its reflectance near 633 nm missed the measured one by 4 percentage points in the median, but by 19 to 28 in copper, TiN and AuAl₂, and in an earlier test by 38 in VN."}, "notes": ["The spectrum is that of independent particles, without local fields or spin–orbit coupling. The free electrons' damping isn't calculated, but taken as 0.1 eV. The transitions between bands are smeared by 0.1 eV, and their lifetimes, which would smooth peaks and dips, are left out.", "A reflectance is a flat surface's at normal incidence, and the colour is that of its mirror reflection in daylight. They and ε are means over polarisations. The film is free-standing and has that mean ε, and the sunlight is AM1.5G. The sphere is far smaller than the wavelength, and a value for a range is a mean over photon energy. The dip is the lowest clear local minimum from 390 to 750 nm, and its place is only rough.", "The lowest plasmon is taken as the first energy at which ε₁ rises through zero with an ε₂ under 2, or under 5 if that zero is sharp. The strongest peak of energy loss can lie far higher. Over 8 eV ε₁ often grazes zero, so the plasmon can be many eV wide, and another zero could have counted. Its energy hasn't been tested against measurement."], "structure": {"cell": {"a": 6.293}, "sites": [["Hf", "4a", 0, 0, 0], ["Rh", "4c", 0.25, 0.25, 0.25], ["Pd", "4d", 0.75, 0.75, 0.75], ["Zn", "4b", 0.5, 0.5, 0.5]], "relaxed_in": "r²SCAN", "starting_structure": "a calculated one from the Open Quantum Materials Database"}, "values": {"unscreened_plasma_energy_of_free_electrons_eV": 5.43, "lowest_plasmon_eV": 14.11, "interband_onset_eV": null, "reflectance_percent": {"450 nm": 42, "550 nm": 33, "633 nm": 46, "650 nm": 49}, "permittivity_at_633_nm": {"ε1": -2.0, "ε2": 9.7}, "dip_in_reflectance": {"wavelength_nm": 550, "reflectance_percent": 33}, "interband_ε2": {"0.5 eV": 73, "0.75 eV": 19, "1 eV": 27, "1.25 eV": 18, "1.5 eV": 15, "2 eV": 9.0, "3 eV": 13, "5 eV": 12}, "plasmonic_quality_−ε1/ε2_at_633_nm": 0.2, "colour_CIELAB": {"L*": 67, "a*": 10, "b*": -4, "C*": 11}, "sunlight_absorbed_by_an_opaque_piece_percent": 43, "daylight_through_a_10_nm_film_percent": 44, "absorption_of_a_small_sphere_in_water_um2_per_um3": {"400 to 700 nm": 17, "700 to 1350 nm": 7.3}, "mean_interband_ε2_from_800_to_2500_nm": 25}, "ground_state": {"method": "r²SCAN", "program": "dft", "energy_above_hull_meV_per_atom": 51, "magnetic_order": "none"}, "notes_on_the_results": {"notes": ["The mean ε₁ first rises through zero at 2.09 eV, but with an ε₂ of 8.5 that is too damped to count as a plasmon. The lowest zero that is sharp, or has little loss, is the plasmon at 14.11 eV.", "Up to 8 eV, the mean ε₂ of the transitions between bands has local peaks of 14 at 3.5 eV and 14 at 5.2 eV. It is already over 1 at 0.3 eV, the lowest energy that is looked at, so no onset is given. A clear window, in which it stays under 1 just above the plasmon, is looked for only where the plasmon lies under 5 eV.", "Between 0.5 and 5 eV, a small sphere of it in water absorbs with its most prominent peak at 2.08 eV, where its cross-section for each volume is 22 μm² per μm³ and ε is −0.15 + 8.6i. By 5 eV that cross-section has risen further, to 36. The sphere's plasmon needs ε₁ near −3.5 and a small ε₂."]}, "run_times": {"this_property": ["r²SCAN single point with independent-particle optics (4 atoms, 1,024 k-points, 73 bands, k·p interpolation between the k-points): 24 s on 4 vCPUs (Intel Xeon)."]}}